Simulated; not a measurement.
{"formula": "Ba3Br5Cl", "space_group": "C2/c", "property": "band gap", "method": {"name": "HSE06, without phonons or spin–orbit coupling, but for the values that name the coupling", "program": "dft"}, "notes": ["Coordinates of k are in the reciprocal axes of the conventional cell."], "values": {"band_gap_eV": 5.84, "gap_type": "indirect", "valence_top_at": "zone-boundary point k = (1, 0, 0)", "conduction_bottom_at": "Γ", "least_direct_gap_eV": 5.9, "least_direct_gap_at": "Γ", "band_gap_with_spin_orbit_eV": 5.81}, "structure": {"cell": {"a": 17.001, "b": 7.606, "c": 10.761, "beta": 108.47}, "sites": [["Ba", "4a", 0, 0, 0], ["Ba", "8f", 0.1628, 0.4912, 0.3312], ["Br", "4e", 0, 0.7483, 0.25], ["Br", "8f", 0.166, 0.2514, 0.5838], ["Br", "8f", 0.1674, 0.2468, 0.0828], ["Cl", "4e", 0, 0.2446, 0.25]], "relaxed_in": "r²SCAN+rVV10", "starting_structure": "a calculated one from the Alexandria database"}, "ground_state": {"method": "r²SCAN+rVV10", "program": "dft", "energy_above_hull_meV_per_atom": 41, "band_gap_eV": 5.15, "magnetic_order": "none"}, "notes_on_the_results": {"notes": ["The gap with spin–orbit coupling is HSE06's, less the 0.03 eV that the coupling takes from the gap in r²SCAN on this structure."], "on_the_method": {"known_error": "In our tests on ten ionic halides to which it gave 4 to 6 eV, HSE06 was 1.1 to 2.6 eV narrower than the measured band gap."}}, "run_times": {"this_property": ["HSE06 single point with band energies (18 atoms, 12 k-points, bands at 5 k-points): 23 s on 32 vCPUs (Intel Xeon).", "r²SCAN single point (18 atoms, 15 k-points): 22 s on 4 vCPUs (Intel Xeon).", "r²SCAN single point (18 atoms, 60 k-points): 16 s on 16 vCPUs (Intel Xeon).", "r²SCAN single point with band energies, 2 runs (18 atoms, 15 k-points): 10 s (bands at 20 k-points) and 23 s (bands at 53 k-points) on 16 vCPUs (Intel Xeon).", "r²SCAN+SOC single point with band energies (18 atoms, 15 k-points, with a search for the band edges over many further k-points): 99 s on 16 vCPUs (Intel Xeon).", "Together these used 53 vCPU-minutes.", "Of these, the runs added for a study of the band edges with spin–orbit coupling (methods run: r²SCAN, r²SCAN+SOC) used 41 vCPU-minutes.", "A calculation may also rest on runs that weren't added for it."]}}